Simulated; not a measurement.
{"formula": "Nb6P2N", "space_group": "C2/m", "property": "optical response and colour of a metal", "method": {"name": "r²SCAN", "program": "dft", "known_error": "In our tests on 21 metals, its reflectance near 633 nm missed the measured one by 4 percentage points in the median, but by 19 to 28 in copper, TiN and AuAl₂, and in an earlier test by 38 in VN."}, "notes": ["The spectrum is that of independent particles, without local fields or spin–orbit coupling. The free electrons' damping isn't calculated, but taken as 0.1 eV. The transitions between bands are smeared by 0.1 eV, and their lifetimes, which would smooth peaks and dips, are left out.", "A reflectance is a flat surface's at normal incidence, and the colour is that of its mirror reflection in daylight. They and ε are means over polarisations. The film is free-standing and has that mean ε, and the sunlight is AM1.5G. The sphere is far smaller than the wavelength, and a value for a range is a mean over photon energy.", "The lowest plasmon is taken as the first energy at which ε₁ rises through zero with an ε₂ under 2, or under 5 if that zero is sharp. The strongest peak of energy loss can lie far higher. Over 8 eV ε₁ often grazes zero, so the plasmon can be many eV wide, and another zero could have counted. Its energy hasn't been tested against measurement."], "values": {"unscreened_plasma_energy_of_free_electrons_eV": 4.11, "least_unscreened_plasma_energy_over_polarisations_eV": 3.86, "polarisation_of_plasmon_and_onset": "in the direction in which the crystal conducts best", "lowest_plasmon_eV": 20.74, "interband_onset_eV": null, "reflectance_percent": {"450 nm": 55, "550 nm": 56, "633 nm": 57, "650 nm": 57}, "permittivity_at_633_nm": {"ε1": 1.7, "ε2": 26}, "interband_ε2": {"0.5 eV": 90, "0.75 eV": 54, "1 eV": 41, "1.25 eV": 31, "1.5 eV": 30, "2 eV": 26, "3 eV": 19, "5 eV": 11}, "colour_CIELAB": {"L*": 79, "a*": 1, "b*": 1, "C*": 2}, "sunlight_absorbed_by_an_opaque_piece_percent": 40, "daylight_through_a_10_nm_film_percent": 18, "width_of_hyperbolic_range_eV": 0.0, "absorption_of_a_small_sphere_in_water_um2_per_um3": {"400 to 700 nm": 11, "700 to 1350 nm": 4.5}, "mean_interband_ε2_from_800_to_2500_nm": 45}, "structure": {"cell": {"a": 10.411, "b": 3.353, "c": 7.759, "beta": 91.35}, "sites": [["Nb", "4i", 0.0467, 0, 0.7265], ["Nb", "4i", 0.3521, 0, 0.5654], ["Nb", "4i", 0.3694, 0, 0.9497], ["P", "4i", 0.2619, 0, 0.2459], ["N", "2a", 0, 0, 0]], "relaxed_in": "r²SCAN", "starting_structure": "a calculated one from the Alexandria database"}, "ground_state": {"method": "r²SCAN", "program": "dft", "energy_above_hull_meV_per_atom": 67, "magnetic_order": "none"}, "notes_on_the_results": {"notes": ["The free electrons' plasma energy is 4.11 eV (4.4 at 8° from c, 4.0 along b and 3.9 nearly perpendicular to the bc plane). The plasmon is given for light polarised in the direction in which the crystal conducts best. That polarisation's ε₁ first rises through zero at 1.51 eV, but with an ε₂ of 24 that is too damped to count as a plasmon. The lowest zero that is sharp, or has little loss, is the plasmon at 20.74 eV.", "For light polarised in the direction in which the crystal conducts best, the ε₂ of the transitions between bands is already over 1 at 0.3 eV, the lowest energy that is looked at, so no onset is given. A clear window, in which it stays under 1 just above the plasmon, is looked for only where the plasmon lies under 5 eV.", "At 633 nm, by axis, ε is −2.2 + 30i at 44° from c, 2.6 + 27i along b and 4.8 + 22i at 43° from a. Depending on the polarisation, the reflectance runs from 52 to 61%, a contrast of 9 points.", "The absorption of a small sphere of it in water has no strong, clear peak between 0.5 and 5 eV, but rises to 46 μm² per μm³ by 5 eV. The sphere's plasmon needs ε₁ near −3.5 and a small ε₂.", "From 1.21 eV to 2.44 eV, ε₁ is negative for one polarisation and positive for another, and that is the widest of several such stretches. But to count as hyperbolic it has to be larger in size than ε₂ in both, and no such range is 0.05 eV wide. Within that stretch it comes nearest at 1.35 eV, where ε is −5.3 + 27i at 25° from c and 5.6 + 29i along b."]}, "run_times": {"this_property": ["r²SCAN single point with independent-particle optics (9 atoms, 432 k-points, 216-point k-mesh for the optics, 122 bands, k·p interpolation between the k-points): 1.9 min on 4 vCPUs (AMD EPYC)."]}}